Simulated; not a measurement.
{"formula": "Ba3CaAu", "space_group": "Pm-3m", "property": "optical response and colour of a metal", "method": {"name": "r²SCAN", "program": "dft", "known_error": "In our tests on 21 metals, its reflectance near 633 nm missed the measured one by 4 percentage points in the median, but by 19 to 28 in copper, TiN and AuAl₂, and in an earlier test by 38 in VN."}, "notes": ["The spectrum is that of independent particles, without local fields or spin–orbit coupling. The free electrons' damping isn't calculated, but taken as 0.1 eV. The transitions between bands are smeared by 0.1 eV, and their lifetimes, which would smooth peaks and dips, are left out.", "A reflectance is a flat surface's at normal incidence, and the colour is that of its mirror reflection in daylight. They and ε are means over polarisations. The film is free-standing and has that mean ε, and the sunlight is AM1.5G. The sphere is far smaller than the wavelength, and a value for a range is a mean over photon energy. The dip is the lowest clear local minimum from 390 to 750 nm, and its place is only rough.", "r²SCAN puts the filled d bands of Au too high, so any transitions from them begin too low, in a true metal by some tenths of an eV.", "The lowest plasmon is taken as the first energy at which ε₁ rises through zero with an ε₂ under 2, or under 5 if that zero is sharp. The strongest peak of energy loss can lie far higher."], "structure": {"cell": {"a": 6.458}, "sites": [["Ba", "3c", 0, 0.5, 0.5], ["Ca", "1a", 0, 0, 0], ["Au", "1b", 0.5, 0.5, 0.5]], "relaxed_in": "r²SCAN", "starting_structure": "a calculated one from the Alexandria database"}, "values": {"unscreened_plasma_energy_of_free_electrons_eV": 2.4, "lowest_plasmon_eV": 3.61, "interband_onset_eV": null, "width_of_clear_window_above_plasmon_eV": 0.0, "reflectance_percent": {"450 nm": 49, "550 nm": 66, "633 nm": 72, "650 nm": 70}, "permittivity_at_633_nm": {"ε1": -7.9, "ε2": 5.1}, "dip_in_reflectance": {"wavelength_nm": 420, "reflectance_percent": 42}, "interband_ε2": {"0.5 eV": 52, "0.75 eV": 36, "1 eV": 27, "1.25 eV": 27, "1.5 eV": 16, "2 eV": 4.5, "3 eV": 2.8, "5 eV": 3.6}, "plasmonic_quality_−ε1/ε2_at_633_nm": 1.6, "colour_CIELAB": {"L*": 85, "a*": -1, "b*": 14, "C*": 14}, "sunlight_absorbed_by_an_opaque_piece_percent": 35, "daylight_through_a_10_nm_film_percent": 63, "absorption_of_a_small_sphere_in_water_um2_per_um3": {"400 to 700 nm": 69, "700 to 1350 nm": 5.7}, "mean_interband_ε2_from_800_to_2500_nm": 30}, "ground_state": {"method": "r²SCAN", "program": "dft", "energy_above_hull_meV_per_atom": 68, "magnetic_order": "none"}, "notes_on_the_results": {"notes": ["With the transitions between bands, the lowest plasmon lies at 3.61 eV, where the mean ε₁ rises through zero and ε₂, with the free electrons' part, is 1.0.", "Up to 8 eV, the mean ε₂ of the transitions between bands has local peaks of 3.6 at 5.0 eV and 1.1 at 7.0 eV. It is already over 1 at 0.3 eV, the lowest energy that is looked at, so no onset is given. It is over 1 at the plasmon, so no clear window, in which it would stay under 1, opens there.", "Between 0.5 and 5 eV, a small sphere of it in water absorbs with its most prominent peak at 3.14 eV, where its cross-section for each volume is 112 μm² per μm³ and ε is −2.1 + 2.0i. The sphere's plasmon needs ε₁ near −3.5 and a small ε₂."]}, "run_times": {"this_property": ["r²SCAN single point with independent-particle optics (5 atoms, 256 k-points, 119 bands, k·p interpolation between the k-points): 66 s on 4 vCPUs (Intel Xeon)."]}}